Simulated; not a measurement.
{"formula": "CaFe3Si2", "space_group": "P6/mmm", "property": "relaxed structure and formation energy", "method": {"name": "r²SCAN", "program": "dft", "known_error": "On magnetic metals in our tests, it missed measured formation enthalpies by 0.08 eV per atom and volumes by 2% on average. Its competing phases and elements may have used any of our builds. Put on one zero, their energies agreed within 0.13 meV per atom in nine of ten, but about one magnetic run in fifty ended in another state."}, "notes": ["A learned potential took the relaxation's first steps, and DFT finished it. No distortion of lower symmetry was looked for, except any that an order of spins or orbitals brings, so the crystal may be unstable against one.", "The hull is built from a list of measured and predicted phases of these elements, in the same method. Most of those were relaxed by a learned potential and then loosely by DFT, which in a few left the potential's cell as it was.", "In our tests the cohesive energies of 22 transition metals missed by 0.4 eV per atom on average, and a compound carries its elements' errors in proportion.", "The states at the Fermi level are averaged over about 0.1 eV.", "The formation energy is relative to fcc Ca, ferromagnetic bcc Fe and diamond Si.", "r²SCAN puts the magnetic metals Cr, Fe and Co too low in energy beside many of their compounds, so one that has been made can seem unstable, most of all where that element is among its competing phases. In our tests, the formation energies of CoSb, Co₂P, Zr₂Co, HfCo₂, FeGe, FeSi and Cr₃Si lay about 0.1 to 0.2 eV per atom above measured ones, but those of Pt's alloys with Cr or Fe (CrPt₃, FePt, FePt₃ and Fe₃Pt) lay about as far below.", "r²SCAN can give a metal moments that are too large, or that the real one lacks, and can choose the wrong order."], "values": {"formation_energy_eV_per_atom": -0.252, "energy_above_hull_meV_per_atom": 96, "cohesive_energy_eV_per_atom": 4.49, "band_gap_eV": 0.0, "states_at_fermi_level_per_eV_per_atom": 0.64, "unenhanced_sommerfeld_coefficient_mJ_per_K2_per_mol_of_atoms": 1.51, "density_g_per_cm3": 5.0, "volume_Å3_per_atom": 14.59, "magnetic_order": "antiferromagnetic", "kind_of_order_is_decided_in_this_method": true, "net_moment_μB_per_formula_unit": 0.0, "dimensions_of_bonding": 3, "is_polar": false, "nearest_neighbours_Å": {"Fe–Si": 2.42, "Ca–Si": 2.97}, "neighbours": {"Ca": "6 Si at 2.97 Å, 12 Fe at 3.20 Å and 2 Ca at 3.81 Å", "Fe": "4 Si at 2.42 Å, 4 Fe at 2.57 Å and 4 Ca at 3.20 Å", "Si": "6 Fe at 2.42 Å, 3 Ca at 2.97 Å and 3 Si at 2.97 Å"}, "lowest_mixture_of_other_formulas": [{"formula": "Fe3Si", "space_group": "Pm-3n", "share_of_atoms": 0.667, "formation_energy_eV_per_atom": -0.217, "structure_is_from": "our own calculations"}, {"formula": "CaSi", "space_group": "Cmcm", "share_of_atoms": 0.333, "formation_energy_eV_per_atom": -0.609, "structure_is_from": "the Materials Project"}], "energy_above_that_mixture_meV_per_atom": 96}, "structure": {"cell": {"a": 5.15, "c": 3.812}, "sites": [["Ca", "1a", 0, 0, 0], ["Fe", "3g", 0.5, 0, 0.5], ["Si", "2c", "1/3", "2/3", 0]], "relaxed_in": "r²SCAN", "before_relaxation": {"source": "a calculated one from the Alexandria database", "space_group": "P6/mmm", "cell": {"a": 5.139, "c": 3.755}, "sites": [["Ca", "1a", 0, 0, 0], ["Fe", "3g", 0.5, 0, 0.5], ["Si", "2c", "1/3", "2/3", 0]]}}, "notes_on_the_results": {"notes": ["Another structure of this formula, one from Alexandria in space group P6_3/mmc, lies 80 meV per atom below the crystal. That structure has a formation energy of −0.332 eV per atom and 15.7 Å³ per atom, and is listed with 12 atoms in its primitive cell. On its own mesh of k-points, that structure's gap is zero in r²SCAN.", "The Fe₃Si in the mixture lies 15 meV per atom below a measured form, which is in space group Fm-3m (COD 9015475)."]}, "run_times": {"relaxation_and_ground_state": ["The learned potential PET-OMat, first guess at the structure, which DFT may not use (6 atoms): 9 s on 4 vCPUs (AMD EPYC).", "r²SCAN single point, 19 runs: from 6 s (6 atoms, 441 k-points, light settings) to 51 s (12 atoms, 245 k-points, spin-polarised, light settings) on 4 vCPUs (Intel Xeon), summing to 7.7 min.", "r²SCAN single point, 3 runs (12 atoms, spin-polarised): from 8 s (245 k-points, light settings) to 11 s (700 k-points) on 16 vCPUs (Intel Xeon), summing to 30 s.", "r²SCAN relaxation, 6 runs (spin-polarised): from 9 s (6 atoms, 640 k-points, 7 steps) to 34 s (12 atoms, 210 k-points, 9 steps) on 16 vCPUs (Intel Xeon), summing to 2.0 min.", "r²SCAN single point with band energies (12 atoms, 700 k-points, bands at 129 k-points, spin-polarised): 27 s on 16 vCPUs (Intel Xeon).", "Together these used 79 vCPU-minutes."]}}